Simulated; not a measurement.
{"formula": "TaNb2Ge", "space_group": "I-4", "property": "orbital make-up of the electronic states", "method": {"name": "r²SCAN, with Löwdin's projections of the states", "program": "our DFT code", "known_error": "In our tests on 61 crystals, our DFT code and VASP agreed within 0.05 eV on a centre and 1 point on a share nine times in ten, but another choice of orbitals often changes a share by 10 to 60% of itself, and typically moves a centre by 0.1 eV, or by 0.3 for an early metal's d and 0.7 for a metal's p."}, "notes": ["Our DFT code projects the states on free atoms' orbitals, made orthogonal by Löwdin's method, and our own script averages over energy, so counts and shares are approximate.", "A shell's centre is the mean energy of the middle 80% of its filled states, over all its element's atoms, and its marks are the means around their 10% and 90% points. Its count includes its share of the bonds, so a formally empty shell has one too.", "Energies are from the Fermi level, and states are counted down to −17 eV. A shell may have gaps between its marks, so its centre is a mean and needn't be a level. Weight in a distant band can pull a mark far out, and the centre too.", "Densities of states are of both spins, and are converged to about 5%, except beside narrow peaks and in dips. Those at the Fermi level are averaged over about 0.1 eV, so beside a steep edge they take in its tail.", "The rest of the states lies in shells that aren't named, such as most elements' outer s, or in no orbital, as between the atoms. Most metals' empty p shells aren't projected on, so their neighbours' counts and shares take in part of that weight.", "These states are calculated without spin–orbit coupling, which would split Ta 5d."], "values": {"filled_shells": {"Ta 5d": {"electrons_per_atom": 3.9, "centre_eV": -2.06, "lower_mark_eV": -4.7, "upper_mark_eV": -0.5}, "Nb 4d": {"electrons_per_atom": 4.3, "centre_eV": -2.05, "lower_mark_eV": -4.8, "upper_mark_eV": -0.4}, "Ge 4s": {"electrons_per_atom": 1.2, "centre_eV": -9.6, "lower_mark_eV": -10.3, "upper_mark_eV": -6.0}, "Ge 4p": {"electrons_per_atom": 3.0, "centre_eV": -3.57, "lower_mark_eV": -5.4, "upper_mark_eV": -1.5}}, "states_at_the_fermi_level_per_eV_per_atom": 0.65, "mean_states_per_eV_per_atom_in_ranges_from_the_fermi_level": {"−1.5 to 0 eV": 0.88, "−0.3 to 0 eV": 0.8, "0 to 0.3 eV": 0.59, "0 to 1.5 eV": 0.63}, "shares_at_the_fermi_level_percent": {"Nb 4d": 62, "Ta 5d": 25, "Ge 4p": 4, "Ge 4s": 1, "the rest": 8}, "states_at_the_fermi_level_per_eV_per_atom_of_its_element": {"Ta 5d": 0.65, "Nb 4d": 0.81, "Ge 4s": 0.014, "Ge 4p": 0.11}}, "structure": {"cell": {"a": 10.36, "c": 5.197}, "sites": [["Ta", "8g", 0.193, 0.2159, 0.2407], ["Nb", "8g", 0.0132, 0.6452, 0.9844], ["Nb", "8g", 0.0819, 0.0967, 0.767], ["Ge", "8g", 0.0254, 0.7089, 0.4823]], "relaxed_in": "r²SCAN", "starting_structure": "a calculated one from the Alexandria database"}, "ground_state": {"method": "r²SCAN", "program": "our DFT code", "energy_above_hull_meV_per_atom": 46, "magnetic_order": "none"}, "notes_on_the_results": {"notes": ["Within 1.5 eV of the Fermi level the density of states, per eV and atom and averaged over about 0.1 eV, is highest (1.22) at the lower end of that range. Within 1.5 eV of the Fermi level it is lowest (0.49) at +0.65 eV."]}, "run_times": {"this_property": ["Our DFT code, r²SCAN single point with density of states (16 atoms, 8×8×8 k-mesh, 14×14×14 k-mesh for the density of states): 5.1 min on 16 vCPUs (Intel Xeon)."]}}